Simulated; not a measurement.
{"formula": "NiNb4S8", "space_group": "P6_3/mmc", "property": "magnetic ground state among collinear orders", "method": {"name": "r²SCAN", "program": "dft", "known_error": "On metals of V to Ni other than oxides and halides in our tests, it told rightly whether a magnet has a net moment or is an antiferromagnet in 82 of 96, made strong magnets' net moments 14% too large on average, and gave moments to 13 of 22 that have no magnetic order. Its competing phases and elements may have used one too. Put on one zero, their energies agreed within 0.13 meV per atom in nine of ten, but about one magnetic run in fifty ended in another state."}, "notes": ["The moments are spins alone, and a site's is that within a sphere whose radius is about 0.4 of its atom's shortest bond.", "A label such as Nb1 counts that element's sites, in the structure's order.", "The polarisation is averaged over about 0.1 eV.", "Moments that are too large can reverse the polarisation's sign, as they do in iron.", "In our tests r²SCAN made most magnetic metals' net moments too large, a few by over half. A weak moment can be several times too large, and even a large one may not be real.", "Without a U, r²SCAN can turn an insulating sulfide or selenide with moments into a metal, as r²SCAN did GaV₄S₈ in our tests, though most such metals had no gap in HSE06 either."], "caution": "Some of these results are doubtful; see the notes after them.", "structure": {"cell": {"a": 6.692, "c": 11.988}, "sites": [["Ni", "2a", 0, 0, 0], ["Nb", "2b", 0, 0, 0.25], ["Nb", "6h", 0.493, 0.986, 0.25], ["S", "4f", "1/3", "2/3", 0.1166], ["S", "12k", 0.1667, 0.3334, 0.6209]], "relaxed_in": "r²SCAN", "starting_structure": "a calculated one from the Materials Project"}, "values": {"magnetic_order": "ferromagnetic", "kind_of_order_is_decided_in_this_method": true, "net_moment_μB_per_formula_unit": 1.7, "magnetisation_T": 0.085, "site_moments_μB": {"Ni": 1.23, "Nb1": 0.11, "S2": 0.05}, "spin_polarisation_at_fermi_level_percent": 7, "list_of_orders": [{"order": "parallel spins", "energy_meV_per_magnetic_atom": 0}, {"order": "spins opposed in none of the Ni–Ni pairs at 5.99 Å and 1/3 at 6.69 Å", "energy_meV_per_magnetic_atom": 23}, {"order": "spins opposed in none of the Ni–Ni pairs at 5.99 Å and 2/3 at 6.69 Å", "energy_meV_per_magnetic_atom": 31}, {"order": "spins opposed in half of the Ni–Ni pairs at 5.99 Å and none at 6.69 Å", "energy_meV_per_magnetic_atom": 38}, {"order": "spins opposed in all of the Ni–Ni pairs at 5.99 Å and 2/3 at 6.69 Å", "energy_meV_per_magnetic_atom": 60}]}, "ground_state": {"method": "r²SCAN", "program": "dft", "energy_above_hull_meV_per_atom": 0}, "notes_on_the_results": {"notes": ["By their coarse meshes of k-points, the list's energies can be several meV off.", "This is the lowest state found from ten collinear starts. The list's distances and energies, per Ni, are from rougher runs with fewer k-points, on the structure relaxed from parallel spins. With the two compared states relaxed and with the full k-points, the best other state of short period lies 29 meV per Ni higher. An order that turns over less often, as with two layers up and two down, lies closer to parallel spins, at +22 meV per Ni with the full k-points, but isn't counted as the best other state. The list leaves out further states, from +45 up."]}}